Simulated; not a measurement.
{"formula": "C13H7ClF3NO2S", "space_group": "P-1", "property": "refractive index and optical absorption", "method": {"name": "r²SCAN+rVV10 by independent particles, moved to HSE06's gap, without excitons, local fields, phonons or spin–orbit coupling", "program": "dft", "known_error": "In our tests on three crystals of molecules or rare-gas atoms the refractive index was 6 to 9% too high, partly because their relaxed cells are denser than the measured ones."}, "notes": ["Local fields, which are strong in a molecule or a molecular ion, would lower the index most along its bonds, and can halve the birefringence, though they hardly changed a carbonate's.", "The onsets rest on HSE06's gap, which is too narrow in such crystals, and leave out excitons, which lower a real edge and so take back much of that error, or reverse it. In our two tests, that gap lay 0.3 and 0.4 eV above the measured edge of absorption.", "Coordinates of k are in the reciprocal axes of the conventional cell.", "The remaining notes are on the crystal's structure and ground state.", "In a crystal of molecules, the gap in r²SCAN+rVV10 was typically 35 to 45% narrower than by G₀W₀ in our tests."], "structure": {"cell": {"a": 6.836, "b": 8.288, "c": 11.647, "alpha": 82.27, "beta": 85.32, "gamma": 71.15}, "sites": [["C", "2i", 0.0157, 0.1195, 0.3483], ["C", "2i", 0.0094, 0.2862, 0.504], ["C", "2i", 0.094, 0.7776, 0.5675], ["C", "2i", 0.159, 0.6789, 0.8693], ["C", "2i", 0.1725, 0.8459, 0.8582], ["C", "2i", 0.2042, 0.5706, 0.9712], ["C", "2i", 0.2299, 0.081, 0.3353], ["C", "2i", 0.2232, 0.2453, 0.4904], ["C", "2i", 0.2385, 0.8953, 0.9556], ["C", "2i", 0.26, 0.6269, 0.0679], ["C", "2i", 0.2794, 0.7884, 0.0596], ["C", "2i", 0.289, 0.5151, 0.1812], ["C", "2i", 0.3344, 0.144, 0.4064], ["H", "2i", 0.0743, 0.6349, 0.4299], ["H", "2i", 0.1141, 0.6336, 0.7959], ["H", "2i", 0.1989, 0.4404, 0.9756], ["H", "2i", 0.2605, 0.7475, 0.5565], ["H", "2i", 0.3165, 0.002, 0.2698], ["H", "2i", 0.3286, 0.8335, 0.1315], ["H", "2i", 0.5008, 0.1136, 0.3961], ["O", "2i", 0.2923, 0.1098, 0.0434], ["O", "2i", 0.265, 0.1469, 0.8569], ["N", "2i", 0.2671, 0.061, 0.9521], ["S", "2i", 0.1105, 0.9856, 0.73], ["Cl", "2i", 0.3547, 0.3203, 0.5812], ["F", "2i", 0.1054, 0.5295, 0.2399], ["F", "2i", 0.3754, 0.3487, 0.167], ["F", "2i", 0.4074, 0.5556, 0.2524]], "relaxed_in": "r²SCAN+rVV10", "starting_structure": "a measured one from the Crystallography Open Database"}, "values": {"refractive_index_at_long_wavelengths": 1.85, "electronic_permittivity": 3.44, "refractive_index_at_589_nm": 1.94, "refractive_index_at_589_nm_by_polarisation": {"at 34° from a": 1.7, "at 30° from b": 1.91, "at 29° from c": 2.19}, "birefringence_at_long_wavelengths": 0.377, "birefringence_at_589_nm": 0.483, "abbe_number": 10, "onset_of_direct_absorption_at_1_per_μm_eV": 3.02, "onset_above_band_gap_eV": 0.07, "onset_of_direct_absorption_at_10_per_μm_eV": 3.03, "direct_absorption_at_589_nm_per_μm": 0, "efficiency_of_an_ideal_solar_cell_0.5_μm_thick_by_direct_absorption_percent": 3.6}, "ground_state": {"method": "r²SCAN+rVV10", "program": "dft", "energy_above_hull_meV_per_atom": 383, "magnetic_order": "none"}, "notes_on_the_results": {"notes": ["Every transition is moved up by 0.75 eV, which makes the least direct gap 3.02 eV, as in HSE06. The band gap in HSE06 is 2.95 eV, and without phonons nothing is absorbed between the two.", "The transition across r²SCAN+rVV10's least direct gap, at a point near k = (0.33, 0.26, −0.01), is weak: its Kane energy 2|p|²/m is 0.21 eV, as a mean over polarisations. The first transition at that point whose mean Kane energy is 1 eV or more lies 1.78 eV higher. But absorption is strong just above that gap, so the transition across the least direct gap doesn't describe the edge.", "Some polarisation reaches 1 per μm at 3.02 eV, and at 3.26 eV all of them do, a spread of 0.24 eV. The first polarisation lies at 22° from c and the last at 33° from a, 84° apart.", "Up to 10 eV, the mean ε₂, smoothed by 0.1 eV, has 5 peaks, of which the lowest in energy and the most prominent are 2.0 at 3.2 eV, 5.0 at 4.8 eV, 5.3 at 5.4 eV and 1.3 at 7.5 eV.", "Sunlight (AM1.5G) offers 2.1 mA/cm² above the band gap of 2.95 eV, of which a film 500 nm thick on a mirror, with no reflection at its front, absorbs 1.5 by direct transitions. With only the radiative loss of a perfect absorber with that gap, a film's efficiency would be 3.6%.", "The remaining notes are on the crystal's structure and ground state.", "Its volume ends 8% smaller than in the measured structure from which it began. The calculation leaves out thermal and zero-point expansion."]}, "run_times": {"this_property": ["HSE06 single point with band energies (56 atoms, 18 k-points, bands at 10 k-points): 59 s on 32 vCPUs (Intel Xeon).", "r²SCAN+rVV10 single point with independent-particle optics (56 atoms, 32 k-points, 16-point k-mesh for the optics, 254 bands, k·p interpolation between the k-points): 2.5 min on 16 vCPUs (Intel Xeon).", "r²SCAN+rVV10 single point with independent-particle optics (56 atoms, 32 k-points, 1 k-point for the optics, 75 empty bands): 24 s on 16 vCPUs (AMD EPYC).", "Together these used 78 vCPU-minutes."]}}